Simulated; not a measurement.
{"formula": "YSc2Au4Si4", "space_group": "Immm", "property": "Bader charges", "method": {"name": "r²SCAN, with Bader's analysis of the density", "program": "our DFT code", "known_error": "In our tests on over 100 crystals, our DFT code's and VASP's mean charges of an element differed by 0.01 e in the median, and by about 0.3 e at most, in perchlorates, where our DFT code's match a calculation with all the electrons."}, "notes": ["Sites are numbered by element in the order of the structure's list, and are given only where an element's atoms differ by 0.05 e or more.", "A Bader charge is not an oxidation state: in a salt it's usually smaller, and in an alloy it also counts how the atoms share the space.", "Our own script averages the atoms' charges, and gives any maximum of the density on a bond between two like atoms of a non-metal or metalloid to those atoms.", "Electrons between the atoms, as in an electride, count as an atom's unless the density has a maximum there.", "The values leave out spin–orbit coupling."], "structure": {"cell": {"a": 4.109, "b": 6.907, "c": 13.818}, "sites": [["Y", "2a", 0, 0, 0], ["Sc", "4j", 0.5, 0, 0.3787], ["Au", "8l", 0, 0.2964, 0.3341], ["Si", "4h", 0, 0.172, 0.5], ["Si", "4i", 0, 0, 0.221]], "relaxed_in": "r²SCAN", "starting_structure": "a calculated one from the Open Quantum Materials Database"}, "values": {"mean_charges_e": {"Y": 1.7, "Sc": 1.6, "Au": -1.06, "Si": -0.17}, "charges_of_unlike_sites_e": {"Si1": -0.54, "Si2": 0.21}, "mean_basin_volumes_Å3": {"Y": 15.9, "Sc": 11.1, "Au": 22.4, "Si": 17.1}}, "ground_state": {"method": "r²SCAN", "program": "our DFT code", "energy_above_hull_meV_per_atom": 18, "magnetic_order": "none"}, "run_times": {"this_property": ["Our DFT code, r²SCAN single point with Bader charges (11 atoms, 432 k-points): 38 s on 4 vCPUs (AMD EPYC)."]}}